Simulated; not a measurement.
{"formula": "NiRh2Pt5", "space_group": "Fmmm", "property": "plasma frequency and Fermi velocity", "method": {"name": "r²SCAN", "program": "The DFT code and BoltzTraP2 26.3.1", "known_error": "In our tests on 28 metals, its plasma frequencies missed the measured ones by 13% in the median and were mostly too high, most of all in the magnets Fe and FeSn, at 1.7 and 2.6 times the measured."}, "notes": ["BoltzTraP2 interpolated the bands from 16882 irreducible k-points. The sums over the Fermi surface are at 300 K, without spin–orbit coupling. The plasma frequency is Drude's, unscreened. All electrons are taken to have one mean free path λ, which isn't calculated. Correlations that make electrons heavier are left out.", "These are the figures of the magnetic order that is given, and can change much with that order.", "The remaining notes are on the crystal's structure and ground state.", "The magnetic orders were compared without spin–orbit coupling, which is strong on Rh, and can change which is lowest.", "r²SCAN can give a metal moments that are too large, or that the real one lacks, and can choose the wrong order."], "values": {"plasma_frequency_eV": 5.66, "rms_fermi_velocity_1e5_m_per_s": 4.1, "resistivity_times_mean_free_path_1e-16_ohm_m2": 7.27, "lowest_plasma_frequency_eV": 5.39, "highest_plasma_frequency_eV": 5.91, "resistivity_times_mean_free_path_along_best_axis_1e-16_ohm_m2": 6.67, "resistivity_times_mean_free_path_along_worst_axis_1e-16_ohm_m2": 7.75, "spin_polarisation_of_current_percent": -8}, "structure": {"cell": {"a": 5.457, "b": 7.785, "c": 10.944}, "sites": [["Ni", "4a", 0, 0, 0], ["Rh", "8i", 0, 0, 0.2494], ["Pt", "4b", 0, 0, 0.5], ["Pt", "16j", 0.25, 0.25, 0.1248]], "relaxed_in": "r²SCAN", "starting_structure": "a calculated one from the Alexandria database"}, "ground_state": {"method": "r²SCAN", "program": "dft", "energy_above_hull_meV_per_atom": 16, "magnetic_order": "ferromagnetic"}, "notes_on_the_results": {"notes": ["The plasma frequency is 5.91 eV along a, 5.68 along c and 5.39 along b, with a root mean square of 5.66.", "The resistivity times λ is 6.67 × 10⁻¹⁶ Ω m² along a, 7.49 along b and 7.75 along c, with a harmonic mean of 7.27.", "The mean plasma frequency is 3.84 eV for the majority spin and 4.16 eV for the minority spin, which add in squares. In these sums the two spins have 0.47 and 0.60 states per eV and atom, with root-mean-square velocities of 4.19 and 4.02 × 10⁵ m/s. With one relaxation time, the current's spin polarisation is 8%, in favour of the minority spin."]}, "run_times": {"this_property": ["r²SCAN single point with band energies, 60 runs (8 atoms, 972 k-points, spin-polarised): from 23 s (bands at 497 k-points) to 47 s (bands at 474 k-points) on 16 vCPUs (AMD EPYC), summing to 34 min.", "BoltzTraP2, band interpolation and Boltzmann transport, 4 runs (8 atoms, 21 bands): from 12 s (106 irreducible k-points) to 45 s (2,032 irreducible k-points) on 4 vCPUs (AMD EPYC), summing to 97 s.", "BoltzTraP2, band interpolation and Boltzmann transport, 2 runs (8 atoms, 21 bands): 3.0 min (5,680 irreducible k-points) and 19 min (16,882 irreducible k-points) on 32 vCPUs (AMD EPYC).", "Together these used 21 vCPU-hours."]}}